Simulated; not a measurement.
{"material": "monolayer antimonene on WSi₂(110)", "family": "contacts to monolayer semiconductors", "design": {"channel": "antimonene", "contact": "WSi2", "face": null}, "system": "monolayer antimonene on WSi₂(110)", "channel": "antimonene", "contact": "WSi₂", "contact_structure": "C11b", "contact_face": "(110)", "method": "One unstrained sheet on a slab of the contact, relaxed in r²SCAN+rVV10 by our DFT code, with 0.1 eV of Gaussian smearing, from a structure that the learned potential PET-MAD had chosen and relaxed. The Fermi level and the electrostatic potential are from r²SCAN+rVV10 single points in our DFT code. The work of separation is from r²SCAN+rVV10 single points on the whole and its two parts, in our DFT code. The free sheet's HSE06 band edges, from our DFT code, with corrections for spin–orbit coupling and the k-mesh from r²SCAN+rVV10 in VASP 6.6.1 (our patched build), are placed by the electrostatic potential at the sheet's innermost atoms. The values are the cells' weighted mean. The sheet can shift the work function even of this contact's underside, so that is taken from a single point on each bare slab, with the contact's atoms left in place, in r²SCAN+rVV10 in our DFT code. The change in the vacuum level is counted from that bare underside too, so it includes any change that the sheet makes by moving the contact's top atoms.", "check_against_measurements": {"summary": "Against published spectra of 18 monolayers on clean conductors (such as those of Bruix et al.), hole barriers were 0.20 eV off (root mean square, and 0.64 at worst), and the change from one channel to another 0.13 eV off, while three monolayer transistors' electron barriers (Xing et al. and Liu et al.) were 0.16 to 0.63 eV under the calculated ones. The change from one contact to another is much less sure: in those spectra it was 0.23 eV off, no better than predicting no change (0.20), and in devices, mostly of thicker flakes that were calculated as one sheet, it was 0.34 eV off against 0.42, a gain that rests on one laboratory's series, with only 5 of 14 large calculated changes measured at half their size or more. One more measured contact gave no result, as its relaxation didn't settle. A later comparison, with one spectrum each of MoSSe, WSSe, PtTe₂, phosphorene, arsenene and PbI₂ (such as that of Sakano et al.), was worse: their hole barriers were 0.38 eV off (0.73 for phosphorene), and a change of channel 0.41 eV, against 0.73 for predicting none. Beyond those, only the dichalcogenides of Mo and W, PtSe₂, InSe and GaSe were compared. The other properties, the metallic compounds and most of the other contacts weren't.", "properties": {"electron barrier": {"bar": "missed, with an error of 0.23 eV in a change of contact in spectra, against 0.20 for predicting no change, though it met the bar in devices and, over all the spectra, for a change of channel", "least_change_taken_as_resolved": "0.45 eV"}, "hole barrier": {"bar": "missed, with an error of 0.23 eV in a change of contact in spectra, against 0.20 for predicting no change, though it met the bar in devices and, over all the spectra, for a change of channel", "least_change_taken_as_resolved": "0.45 eV"}}, "failed": {"a barrier's change between two contacts, against spectra": "an error in a change of 0.23 eV, against a bar of 0.40 and 0.20 for predicting no change, though it beat that against devices"}}, "limits": "This is an ideal, clean and static contact to an undoped sheet, unlike a metal that is evaporated straight onto one. The free sheet's edges are moved rigidly, which leaves out the contact's screening of the gap and the mixing of their states. Barriers read from transistors can be far lower. Only pure Fe, Co and Ni have spin, and no charge density wave is looked for, though a contact's free top layer can relax into one. A thin slab's work function and the change in its vacuum level swing with its thickness, and the sheet can settle differently on each slab. Here the two slabs' changes are 0.06 eV apart (1.3% of the work function).", "caution": "Some of these results are doubtful; see the notes after them.", "definitions": "The electron barrier is the sheet's conduction edge less the Fermi level, and the hole barrier the Fermi level less its valence edge. The spacing is between the two facing planes of atoms. The work of separation parts the two without letting either relax.", "free_sheet": {"structure": "buckled honeycomb", "lattice_A": [4.071, 4.071], "ionisation_energy_eV": 4.9, "electron_affinity_eV": 3.431}, "values": {"electron_barrier_eV": 0.798, "hole_barrier_eV": 0.671, "work_function_of_slab_underside_eV": 4.385, "vacuum_level_change_on_adding_sheet_eV": -0.116, "rigid_work_of_separation_J_per_m2": 1.773, "spacing_between_outer_planes_A": 2.599}, "cells": [{"contact_thickness": "4 planes", "contact_strains": [0.0255, 0.0181], "area_A2": 129.15, "weight": 0.5, "values": {"electron_barrier_eV": 0.808, "hole_barrier_eV": 0.661, "work_function_of_slab_underside_eV": 4.421, "vacuum_level_change_on_adding_sheet_eV": -0.144, "rigid_work_of_separation_J_per_m2": 1.742, "spacing_between_outer_planes_A": 2.596}, "largest_force_eV_per_A": 0.027, "structure_from_learned_potential": {"cell_A": [[12.212, 0.0, 0.0], [-6.106, 10.576, 0.0], [0.0, 0.0, 25.91]], "symbols": ["Sb", "Sb", "Sb", "Sb", "Sb", "Sb", "Sb", "Sb", "Sb", "Sb", "Sb", "Sb", "Sb", "Sb", "Sb", "Sb", "Sb", "Sb", "W", "W", "W", "W", "W", "W", "W", "Si", "Si", "Si", "Si", "Si", "Si", "Si", "Si", "Si", "Si", "Si", "Si", "Si", "Si", "W", "W", "W", "W", "W", "W", "W", "Si", "Si", "Si", "Si", "Si", "Si", "Si", "Si", "Si", "Si", "Si", "Si", "Si", "Si", "W", "W", "W", "W", "W", "W", "W", "Si", "Si", "Si", "Si", "Si", "Si", "Si", "Si", "Si", "Si", "Si", "Si", "Si", "Si", "W", "W", "W", "W", "W", "W", "W", "Si", "Si", "Si", "Si", "Si", "Si", "Si", "Si", "Si", "Si", "Si", "Si", "Si", "Si"], "positions_A": [[10.716, 0.67, 16.1], [12.964, 2.002, 18.134], [8.47, 3.35, 16.359], [10.338, 4.935, 17.869], [5.482, 6.952, 16.288], [7.499, 8.194, 17.856], [13.747, -0.003, 16.166], [15.711, 2.11, 18.91], [12.697, 4.301, 16.368], [14.11, 6.104, 18.075], [9.8, 7.361, 16.366], [11.482, 9.129, 17.912], [16.975, 1.028, 16.49], [19.305, 1.654, 18.184], [16.149, 4.27, 17.037], [18.754, 4.554, 18.225], [13.855, 8.492, 16.368], [16.288, 8.988, 17.807], [0.023, -0.002, 13.753], [4.398, 1.496, 13.728], [0.857, 4.518, 13.708], [-2.608, 7.543, 13.699], [8.7, 3.037, 13.689], [5.247, 6.09, 13.707], [1.726, 9.017, 13.704], [7.023, 8.067, 13.748], [-0.822, 9.516, 13.776], [1.79, 2.029, 13.763], [-1.755, 5.002, 13.75], [9.476, 0.469, 13.772], [6.098, 3.521, 13.779], [2.622, 6.489, 13.781], [7.842, 5.58, 13.757], [-0.014, 7.038, 13.746], [-3.392, 10.06, 13.705], [-0.89, 2.555, 13.739], [4.34, 8.596, 13.746], [6.96, 1.031, 13.776], [3.5, 4.076, 13.826], [3.925, 9.82, 11.492], [2.181, 0.755, 11.492], [-1.308, 3.777, 11.492], [7.414, 6.799, 11.492], [6.542, 2.266, 11.492], [3.053, 5.288, 11.492], [-0.436, 8.31, 11.492], [4.801, 7.292, 11.522], [-3.049, 8.802, 11.522], [-0.432, 1.248, 11.522], [8.29, 4.27, 11.522], [1.312, 10.313, 11.522], [3.929, 2.759, 11.522], [0.44, 5.781, 11.522], [5.666, 4.795, 11.522], [-2.184, 6.306, 11.522], [6.538, 9.328, 11.522], [9.155, 1.773, 11.522], [2.177, 7.817, 11.522], [4.794, 0.263, 11.522], [1.305, 3.284, 11.522], [1.745, 9.065, 9.306], [0.0, 0.0, 9.306], [8.723, 3.022, 9.306], [5.234, 6.043, 9.306], [4.361, 1.511, 9.306], [0.872, 4.532, 9.306], [-2.617, 7.554, 9.306], [2.621, 6.536, 9.248], [6.982, 8.047, 9.248], [9.599, 0.493, 9.248], [6.11, 3.514, 9.248], [-0.868, 9.558, 9.248], [1.748, 2.004, 9.248], [-1.741, 5.025, 9.248], [3.485, 4.04, 9.248], [7.847, 5.55, 9.248], [4.358, 8.572, 9.248], [6.974, 1.018, 9.248], [-0.004, 7.061, 9.248], [-3.493, 10.083, 9.248], [-0.876, 2.529, 9.248], [-0.436, 8.31, 7.131], [3.925, 9.82, 7.131], [6.542, 2.266, 7.131], [3.053, 5.288, 7.131], [2.181, 0.755, 7.131], [-1.308, 3.777, 7.131], [7.414, 6.799, 7.131], [0.44, 5.781, 7.0], [4.801, 7.292, 7.0], [1.312, 10.313, 7.0], [3.929, 2.759, 7.0], [-3.049, 8.802, 7.0], [-0.432, 1.248, 7.0], [8.29, 4.27, 7.0], [1.305, 3.284, 7.0], [5.666, 4.795, 7.0], [2.177, 7.817, 7.0], [4.794, 0.263, 7.0], [-2.184, 6.306, 7.0], [6.538, 9.328, 7.0], [9.155, 1.773, 7.0]]}, "structure_after_dft": {"cell_A": [[12.212, 0.0, 0.0], [-6.106, 10.576, 0.0], [0.0, 0.0, 25.91]], "symbols": ["Sb", "Sb", "Sb", "Sb", "Sb", "Sb", "Sb", "Sb", "Sb", "Sb", "Sb", "Sb", "Sb", "Sb", "Sb", "Sb", "Sb", "Sb", "W", "W", "W", "W", "W", "W", "W", "Si", "Si", "Si", "Si", "Si", "Si", "Si", "Si", "Si", "Si", "Si", "Si", "Si", "Si", "W", "W", "W", "W", "W", "W", "W", "Si", "Si", "Si", "Si", "Si", "Si", "Si", "Si", "Si", "Si", "Si", "Si", "Si", "Si", "W", "W", "W", "W", "W", "W", "W", "Si", "Si", "Si", "Si", "Si", "Si", "Si", "Si", "Si", "Si", "Si", "Si", "Si", "Si", "W", "W", "W", "W", "W", "W", "W", "Si", "Si", "Si", "Si", "Si", "Si", "Si", "Si", "Si", "Si", "Si", "Si", "Si", "Si"], "positions_A": [[10.66, 0.733, 16.021], [12.932, 1.985, 18.039], [8.435, 3.39, 16.337], [10.307, 4.933, 17.851], [5.504, 6.976, 16.313], [7.508, 8.204, 17.84], [13.761, -0.01, 16.08], [15.698, 2.078, 18.766], [12.652, 4.324, 16.367], [14.227, 6.064, 17.987], [9.776, 7.348, 16.367], [11.522, 9.024, 17.899], [17.084, 0.926, 16.488], [19.421, 1.567, 18.118], [16.139, 4.186, 16.866], [18.671, 4.447, 18.171], [13.904, 8.491, 16.361], [16.314, 9.025, 17.781], [0.029, -0.011, 13.745], [4.434, 1.498, 13.732], [0.858, 4.528, 13.694], [-2.609, 7.536, 13.689], [8.709, 3.046, 13.675], [5.229, 6.097, 13.718], [1.705, 9.007, 13.702], [7.031, 8.079, 13.764], [-0.83, 9.512, 13.774], [1.805, 2.037, 13.809], [-1.755, 5.001, 13.738], [9.402, 0.452, 13.812], [6.103, 3.523, 13.77], [2.625, 6.492, 13.79], [7.813, 5.582, 13.776], [-0.023, 7.029, 13.754], [-3.364, 10.049, 13.758], [-0.883, 2.554, 13.782], [4.343, 8.596, 13.78], [6.965, 1.035, 13.776], [3.479, 4.095, 13.911], [3.925, 9.82, 11.515], [2.181, 0.755, 11.515], [-1.308, 3.777, 11.515], [7.414, 6.799, 11.515], [6.542, 2.266, 11.515], [3.053, 5.288, 11.515], [-0.436, 8.31, 11.515], [4.801, 7.292, 11.534], [-3.049, 8.802, 11.534], [-0.432, 1.248, 11.534], [8.29, 4.27, 11.534], [1.312, 10.313, 11.534], [3.929, 2.759, 11.534], [0.44, 5.781, 11.534], [5.666, 4.795, 11.534], [-2.184, 6.306, 11.534], [6.538, 9.328, 11.534], [9.155, 1.773, 11.534], [2.177, 7.817, 11.534], [4.794, 0.263, 11.534], [1.305, 3.284, 11.534], [1.745, 9.065, 9.288], [0.0, 0.0, 9.288], [8.723, 3.022, 9.288], [5.234, 6.043, 9.288], [4.361, 1.511, 9.288], [0.872, 4.532, 9.288], [-2.617, 7.554, 9.288], [2.621, 6.536, 9.26], [6.982, 8.047, 9.26], [9.599, 0.493, 9.26], [6.11, 3.514, 9.26], [-0.868, 9.558, 9.26], [1.748, 2.004, 9.26], [-1.741, 5.025, 9.26], [3.485, 4.04, 9.26], [7.847, 5.55, 9.26], [4.358, 8.572, 9.26], [6.974, 1.018, 9.26], [-0.004, 7.061, 9.26], [-3.493, 10.083, 9.26], [-0.876, 2.529, 9.26], [-0.436, 8.31, 7.149], [3.925, 9.82, 7.149], [6.542, 2.266, 7.149], [3.053, 5.288, 7.149], [2.181, 0.755, 7.149], [-1.308, 3.777, 7.149], [7.414, 6.799, 7.149], [0.44, 5.781, 7.003], [4.801, 7.292, 7.003], [1.312, 10.313, 7.003], [3.929, 2.759, 7.003], [-3.049, 8.802, 7.003], [-0.432, 1.248, 7.003], [8.29, 4.27, 7.003], [1.305, 3.284, 7.003], [5.666, 4.795, 7.003], [2.177, 7.817, 7.003], [4.794, 0.263, 7.003], [-2.184, 6.306, 7.003], [6.538, 9.328, 7.003], [9.155, 1.773, 7.003]]}}, {"contact_thickness": "5 planes", "contact_strains": [0.0255, 0.0181], "area_A2": 129.15, "weight": 0.5, "values": {"electron_barrier_eV": 0.787, "hole_barrier_eV": 0.682, "work_function_of_slab_underside_eV": 4.348, "vacuum_level_change_on_adding_sheet_eV": -0.088, "rigid_work_of_separation_J_per_m2": 1.804, "spacing_between_outer_planes_A": 2.602}, "largest_force_eV_per_A": 0.023, "structure_from_learned_potential": {"cell_A": [[12.212, 0.0, 0.0], [-6.106, 10.576, 0.0], [0.0, 0.0, 28.173]], "symbols": ["Sb", "Sb", "Sb", "Sb", "Sb", "Sb", "Sb", "Sb", "Sb", "Sb", "Sb", "Sb", "Sb", "Sb", "Sb", "Sb", "Sb", "Sb", "W", "W", "W", "W", "W", "W", "W", "Si", "Si", "Si", "Si", "Si", "Si", "Si", "Si", "Si", "Si", "Si", "Si", "Si", "Si", "W", "W", "W", "W", "W", "W", "W", "Si", "Si", "Si", "Si", "Si", "Si", "Si", "Si", "Si", "Si", "Si", "Si", "Si", "Si", "W", "W", "W", "W", "W", "W", "W", "Si", "Si", "Si", "Si", "Si", "Si", "Si", "Si", "Si", "Si", "Si", "Si", "Si", "Si", "W", "W", "W", "W", "W", "W", "W", "Si", "Si", "Si", "Si", "Si", "Si", "Si", "Si", "Si", "Si", "Si", "Si", "Si", "Si", "W", "W", "W", "W", "W", "W", "W", "Si", "Si", "Si", "Si", "Si", "Si", "Si", "Si", "Si", "Si", "Si", "Si", "Si", "Si"], "positions_A": [[10.724, 0.678, 18.354], [12.977, 1.997, 20.388], [8.483, 3.344, 18.61], [10.348, 4.936, 20.117], [5.447, 6.945, 18.544], [7.474, 8.168, 20.113], [13.741, -0.024, 18.428], [15.718, 2.095, 21.173], [12.708, 4.3, 18.621], [14.103, 6.108, 20.335], [9.785, 7.36, 18.619], [11.471, 9.125, 20.162], [16.977, 1.029, 18.742], [19.318, 1.64, 20.427], [16.161, 4.273, 19.32], [18.777, 4.532, 20.49], [13.845, 8.494, 18.618], [16.276, 9.001, 20.054], [0.026, -0.003, 16.001], [4.398, 1.497, 15.976], [0.858, 4.518, 15.957], [-2.609, 7.543, 15.949], [8.7, 3.037, 15.937], [5.246, 6.09, 15.955], [1.726, 9.018, 15.953], [7.022, 8.064, 16.01], [-0.823, 9.516, 16.035], [1.792, 2.027, 16.026], [-1.755, 5.002, 16.01], [9.473, 0.468, 16.038], [6.098, 3.521, 16.04], [2.623, 6.489, 16.041], [7.84, 5.581, 16.019], [-0.016, 7.038, 16.007], [-3.393, 10.062, 15.969], [-0.889, 2.556, 16.0], [4.342, 8.599, 16.009], [6.96, 1.034, 16.036], [3.499, 4.078, 16.093], [3.925, 9.82, 13.744], [2.181, 0.755, 13.744], [-1.308, 3.777, 13.744], [7.414, 6.799, 13.744], [6.542, 2.266, 13.744], [3.053, 5.288, 13.744], [-0.436, 8.31, 13.744], [4.801, 7.292, 13.779], [-3.049, 8.802, 13.779], [-0.432, 1.248, 13.779], [8.29, 4.27, 13.779], [1.312, 10.313, 13.779], [3.929, 2.759, 13.779], [0.44, 5.781, 13.779], [5.666, 4.795, 13.779], [-2.184, 6.306, 13.779], [6.538, 9.328, 13.779], [9.155, 1.773, 13.779], [2.177, 7.817, 13.779], [4.794, 0.263, 13.779], [1.305, 3.284, 13.779], [1.745, 9.065, 11.53], [0.0, 0.0, 11.53], [8.723, 3.022, 11.53], [5.234, 6.043, 11.53], [4.361, 1.511, 11.53], [0.872, 4.532, 11.53], [-2.617, 7.554, 11.53], [2.621, 6.536, 11.516], [6.982, 8.047, 11.516], [9.599, 0.493, 11.516], [6.11, 3.514, 11.516], [-0.868, 9.558, 11.516], [1.748, 2.004, 11.516], [-1.741, 5.025, 11.516], [3.485, 4.04, 11.516], [7.847, 5.55, 11.516], [4.358, 8.572, 11.516], [6.974, 1.018, 11.516], [-0.004, 7.061, 11.516], [-3.493, 10.083, 11.516], [-0.876, 2.529, 11.516], [-0.436, 8.31, 9.313], [3.925, 9.82, 9.313], [6.542, 2.266, 9.313], [3.053, 5.288, 9.313], [2.181, 0.755, 9.313], [-1.308, 3.777, 9.313], [7.414, 6.799, 9.313], [0.44, 5.781, 9.255], [4.801, 7.292, 9.255], [1.312, 10.313, 9.255], [3.929, 2.759, 9.255], [-3.049, 8.802, 9.255], [-0.432, 1.248, 9.255], [8.29, 4.27, 9.255], [1.305, 3.284, 9.255], [5.666, 4.795, 9.255], [2.177, 7.817, 9.255], [4.794, 0.263, 9.255], [-2.184, 6.306, 9.255], [6.538, 9.328, 9.255], [9.155, 1.773, 9.255], [-2.617, 7.554, 7.14], [1.745, 9.065, 7.14], [4.361, 1.511, 7.14], [0.872, 4.532, 7.14], [0.0, 0.0, 7.14], [8.723, 3.022, 7.14], [5.234, 6.043, 7.14], [-1.741, 5.025, 7.0], [2.621, 6.536, 7.0], [-0.868, 9.558, 7.0], [1.748, 2.004, 7.0], [6.982, 8.047, 7.0], [9.599, 0.493, 7.0], [6.11, 3.514, 7.0], [-0.876, 2.529, 7.0], [3.485, 4.04, 7.0], [-0.004, 7.061, 7.0], [-3.493, 10.083, 7.0], [7.847, 5.55, 7.0], [4.358, 8.572, 7.0], [6.974, 1.018, 7.0]]}, "structure_after_dft": {"cell_A": [[12.212, 0.0, 0.0], [-6.106, 10.576, 0.0], [0.0, 0.0, 28.173]], "symbols": ["Sb", "Sb", "Sb", "Sb", "Sb", "Sb", "Sb", "Sb", "Sb", "Sb", "Sb", "Sb", "Sb", "Sb", "Sb", "Sb", "Sb", "Sb", "W", "W", "W", "W", "W", "W", "W", "Si", "Si", "Si", "Si", "Si", "Si", "Si", "Si", "Si", "Si", "Si", "Si", "Si", "Si", "W", "W", "W", "W", "W", "W", "W", "Si", "Si", "Si", "Si", "Si", "Si", "Si", "Si", "Si", "Si", "Si", "Si", "Si", "Si", "W", "W", "W", "W", "W", "W", "W", "Si", "Si", "Si", "Si", "Si", "Si", "Si", "Si", "Si", "Si", "Si", "Si", "Si", "Si", "W", "W", "W", "W", "W", "W", "W", "Si", "Si", "Si", "Si", "Si", "Si", "Si", "Si", "Si", "Si", "Si", "Si", "Si", "Si", "W", "W", "W", "W", "W", "W", "W", "Si", "Si", "Si", "Si", "Si", "Si", "Si", "Si", "Si", "Si", "Si", "Si", "Si", "Si"], "positions_A": [[10.659, 0.733, 18.268], [12.933, 1.97, 20.294], [8.449, 3.357, 18.592], [10.307, 4.922, 20.1], [5.464, 6.951, 18.574], [7.475, 8.161, 20.113], [13.76, -0.047, 18.358], [15.694, 2.073, 21.028], [12.653, 4.313, 18.616], [14.207, 6.059, 20.24], [9.748, 7.338, 18.622], [11.495, 9.022, 20.146], [17.057, 0.925, 18.738], [19.415, 1.54, 20.361], [16.154, 4.198, 19.134], [18.694, 4.42, 20.432], [13.886, 8.492, 18.614], [16.294, 9.027, 20.032], [0.039, -0.012, 16.005], [4.428, 1.495, 15.987], [0.857, 4.528, 15.947], [-2.612, 7.536, 15.945], [8.71, 3.045, 15.929], [5.232, 6.102, 15.974], [1.706, 9.007, 15.957], [7.031, 8.076, 16.014], [-0.834, 9.51, 16.025], [1.807, 2.028, 16.06], [-1.755, 4.999, 15.988], [9.399, 0.449, 16.062], [6.105, 3.519, 16.022], [2.625, 6.493, 16.039], [7.813, 5.582, 16.023], [-0.026, 7.032, 16.003], [-3.372, 10.055, 16.011], [-0.879, 2.555, 16.032], [4.34, 8.598, 16.034], [6.962, 1.035, 16.028], [3.477, 4.09, 16.154], [3.925, 9.82, 13.762], [2.181, 0.755, 13.762], [-1.308, 3.777, 13.762], [7.414, 6.799, 13.762], [6.542, 2.266, 13.762], [3.053, 5.288, 13.762], [-0.436, 8.31, 13.762], [4.801, 7.292, 13.79], [-3.049, 8.802, 13.79], [-0.432, 1.248, 13.79], [8.29, 4.27, 13.79], [1.312, 10.313, 13.79], [3.929, 2.759, 13.79], [0.44, 5.781, 13.79], [5.666, 4.795, 13.79], [-2.184, 6.306, 13.79], [6.538, 9.328, 13.79], [9.155, 1.773, 13.79], [2.177, 7.817, 13.79], [4.794, 0.263, 13.79], [1.305, 3.284, 13.79], [1.745, 9.065, 11.529], [0.0, 0.0, 11.529], [8.723, 3.022, 11.529], [5.234, 6.043, 11.529], [4.361, 1.511, 11.529], [0.872, 4.532, 11.529], [-2.617, 7.554, 11.529], [2.621, 6.536, 11.526], [6.982, 8.047, 11.526], [9.599, 0.493, 11.526], [6.11, 3.514, 11.526], [-0.868, 9.558, 11.526], [1.748, 2.004, 11.526], [-1.741, 5.025, 11.526], [3.485, 4.04, 11.526], [7.847, 5.55, 11.526], [4.358, 8.572, 11.526], [6.974, 1.018, 11.526], [-0.004, 7.061, 11.526], [-3.493, 10.083, 11.526], [-0.876, 2.529, 11.526], [-0.436, 8.31, 9.296], [3.925, 9.82, 9.296], [6.542, 2.266, 9.296], [3.053, 5.288, 9.296], [2.181, 0.755, 9.296], [-1.308, 3.777, 9.296], [7.414, 6.799, 9.296], [0.44, 5.781, 9.263], [4.801, 7.292, 9.263], [1.312, 10.313, 9.263], [3.929, 2.759, 9.263], [-3.049, 8.802, 9.263], [-0.432, 1.248, 9.263], [8.29, 4.27, 9.263], [1.305, 3.284, 9.263], [5.666, 4.795, 9.263], [2.177, 7.817, 9.263], [4.794, 0.263, 9.263], [-2.184, 6.306, 9.263], [6.538, 9.328, 9.263], [9.155, 1.773, 9.263], [-2.617, 7.554, 7.154], [1.745, 9.065, 7.154], [4.361, 1.511, 7.154], [0.872, 4.532, 7.154], [0.0, 0.0, 7.154], [8.723, 3.022, 7.154], [5.234, 6.043, 7.154], [-1.741, 5.025, 7.008], [2.621, 6.536, 7.008], [-0.868, 9.558, 7.008], [1.748, 2.004, 7.008], [6.982, 8.047, 7.008], [9.599, 0.493, 7.008], [6.11, 3.514, 7.008], [-0.876, 2.529, 7.008], [3.485, 4.04, 7.008], [-0.004, 7.061, 7.008], [-3.493, 10.083, 7.008], [7.847, 5.55, 7.008], [4.358, 8.572, 7.008], [6.974, 1.018, 7.008]]}}], "notes_on_the_results": {"notes": ["in the first cell, the atoms of the sheet's lowest plane lie from 2.26 to 3.11 Å over the contact's top plane, and the barriers are means over places that differ by up to 0.27 eV", "in the second cell, the atoms of the sheet's lowest plane lie from 2.26 to 3.12 Å over the contact's top plane, and the barriers are means over places that differ by up to 0.28 eV", "a bond in the sheet has changed by over 10%, so the barriers only say where the free sheet's edges would lie"]}, "run_times": ["starting structure from the learned potential PET-MAD, 2 runs (102 to 123 atoms): 70 to 83 s each on 16 vCPUs (Intel Xeon).", "r²SCAN+rVV10 relaxation in our DFT code, 2 runs (102 to 123 atoms): 213 to 406 s each on 60 vCPUs (AMD EPYC, Intel Xeon).", "r²SCAN+rVV10 single point in our DFT code, 2 runs (102 to 123 atoms): 112 to 115 s each on 60 vCPUs (AMD EPYC).", "r²SCAN+rVV10 single points on the whole and its two parts in our DFT code, 2 runs (102 to 123 atoms): 104 to 154 s each on 60 vCPUs (AMD EPYC).", "single point in r²SCAN+rVV10, in our DFT code, 2 runs (84 to 105 atoms): 73 to 92 s each on 16 vCPUs (AMD EPYC)."]}